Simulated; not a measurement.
{"formula": "BaAl2O(BO3)2", "space_group": "R32", "property": "Seebeck coefficient against doping and temperature", "of": {"carriers": "electrons"}, "method": {"name": "Boltzmann equation at a constant relaxation time, on HSE06's bands with spin–orbit coupling", "program": "The DFT code and BoltzTraP2 26.3.1", "known_error": "In our only tests with gaps over 1 eV in r²SCAN, on three oxides and TiCoSb, whose gaps reach 2.2 eV, it fell short of all 14 measured coefficients, typically by a third. Our tests had bands that were fitted to HSE06's levels at fewer k-points. Our checks add no k-points between the lines that a note describes, so a value can occasionally be off by several times what they show, above all where many bands cross near an edge, as in a supercell."}, "notes": ["Each mass is that of one parabolic band with as many electrons and the same conductivity or Seebeck coefficient.", "The values without an axis are for grains of all orientations side by side.", "While one sign of carrier conducts, the coefficient depends on how the relaxation time changes with energy, and not on its length. The second set of values has scattering in proportion to the density of states, which in doped crystals missed measurements by more, nearly always falling short, and sometimes had the wrong sign.", "The highest power factor is sought among the dopings of 10¹⁷ to 10²¹ per cm³ that give the coefficient the carriers' own sign, and leave the Fermi level within 0.5 eV of the gap.", "Doping only moves the Fermi level in the static crystal's bands, which is crude at 10²¹ per cm³. Phonon drag and polarons are left out, and whether the crystal can be so doped or so heated isn't calculated.", "The remaining notes are on the crystal's structure and ground state.", "The gap in r²SCAN is typically 20 to 30% too narrow, by our tests."], "caution": "Some of these results are doubtful; see the notes after them.", "structure": {"cell": {"a": 5.022, "c": 24.519}, "sites": [["Ba", "3a", 0, 0, 0], ["Al", "6c", 0, 0, 0.4315], ["B", "6c", 0, 0, 0.2632], ["O", "3b", 0, 0, 0.5], ["O", "18f", 0.0269, 0.5748, 0.9328]], "relaxed_in": "r²SCAN", "starting_structure": "a calculated one from the Materials Project"}, "values": {"net_doping_per_cm3": [1e+18, 1e+19, 1e+20, 1e+21], "seebeck_coefficient_microvolt_per_K": {"300 K": [-414, -222, -73, null], "600 K": [-504, -308, -131, null], "900 K": [-557, -360, -174, null]}, "seebeck_coefficient_with_scattering_by_density_of_states_microvolt_per_K": {"300 K": [-370, -182, -49, null], "600 K": [-458, -263, -95, null], "900 K": [-509, -313, -132, null]}, "seebeck_coefficient_by_axis_microvolt_per_K": {"a": {"300 K": [-414, -222, -73, null], "600 K": [-504, -308, -131, null], "900 K": [-557, -360, -174, null]}, "c": {"300 K": [-414, -222, -73, null], "600 K": [-504, -308, -131, null], "900 K": [-556, -359, -173, null]}}, "conductivity_over_relaxation_time_1e18_per_ohm_m_s": {"300 K": [0.052, 0.52, 5.0, null], "600 K": [0.051, 0.51, 5.0, null], "900 K": [0.05, 0.5, 4.9, null]}, "conductivity_over_relaxation_time_by_axis_1e18_per_ohm_m_s": {"a": {"300 K": [0.05, 0.5, 4.9, null], "600 K": [0.049, 0.49, 4.8, null], "900 K": [0.048, 0.48, 4.7, null]}, "c": {"300 K": [0.054, 0.54, 5.3, null], "600 K": [0.053, 0.53, 5.2, null], "900 K": [0.052, 0.52, 5.1, null]}}, "fermi_level_above_the_conduction_band_bottom_eV": {"300 K": [-0.06, 0.01, 0.14, null], "600 K": [-0.17, -0.05, 0.12, null], "900 K": [-0.31, -0.12, 0.1, null]}, "conductivity_mass_in_electron_masses": {"300 K": [0.55, 0.55, 0.56, null], "600 K": [0.56, 0.56, 0.57, null], "900 K": [0.57, 0.57, 0.58, null]}, "seebeck_mass_in_electron_masses": {"300 K": [0.54, 0.54, 0.54, null], "600 K": [0.54, 0.54, 0.55, null], "900 K": [0.54, 0.54, 0.55, null]}, "highest_power_factor_over_relaxation_time_1e10_W_per_m_K2_s": {"300 K": 3.1, "600 K": 8.5, "900 K": 15}, "doping_at_that_power_factor_per_cm3": {"300 K": 4e+19, "600 K": 1e+20, "900 K": 2e+20}, "seebeck_coefficient_at_that_power_factor_microvolt_per_K": {"300 K": -130, "600 K": -134, "900 K": -136}, "gap_of_these_bands_eV": 6.38}, "ground_state": {"method": "r²SCAN", "program": "dft", "energy_above_hull_meV_per_atom": 18, "magnetic_order": "none"}, "notes_on_the_results": {"notes": ["HSE06's levels were calculated at every k-point. A rough fit to them, from r²SCAN's bands, served only to choose the first of those k-points.", "The bands have a gap of 6.38 eV, against a gap of 5.27 eV in r²SCAN with spin–orbit coupling.", "Within 0.3 eV of their bottom, the conduction bands have minima at Γ (one valley).", "The sums count the calculated bands' states within 1.2 eV of the band edges, with BoltzTraP2's limit on the Fermi function's argument (fd._FD_XMAX) set to 60. For the second set, our script finds the mean squared velocity at each energy in bins of 0.005 meV, on up to eight randomly shifted k-meshes.", "BoltzTraP2 interpolated the bands from 287 k-points that symmetry leaves distinct, and misses further points near the edges by about 1 meV. The crystal's lattice planes lie up to 8.2 Å apart, so each k-point near a band edge was put on a line of 16 across the zone, at right angles to those planes. As a check, the sums were repeated with lines of half as many, and with a Fourier series that is smoother from one line to the next, each time with other random shifts. That changes the given tables of Seebeck coefficients and conductivities by 1% or less, with a coefficient's size taken as at least 86 μV/K and at most 500.", "A null Seebeck coefficient at one doping is where the Fermi level would lie over 0.5 eV beyond the gap, which wasn't calculated."]}, "run_times": {"this_property": ["r²SCAN+SOC single point with band energies, 5 runs (12 atoms, 64 k-points): from 8 s (bands at 8 k-points) to 23 s (bands at 52 k-points) on 16 vCPUs (AMD EPYC), summing to 73 s.", "Gaussian-process model of a hybrid's correction to the bands, 3 runs: 1 to 2 s each on 4 vCPUs (Intel Xeon), summing to 5 s.", "HSE06+SOC single point with band energies, 5 runs (12 atoms, 32 k-points, light settings): from 74 s (bands at 8 k-points) to 27 min (bands at 201 k-points) on 16 vCPUs, summing to 45 min.", "BoltzTraP2, band interpolation and Boltzmann transport, 3 runs (12 atoms, 16 bands): from 50 s to 54 s (both of those: 287 irreducible k-points) on 4 vCPUs (AMD EPYC), summing to 2.6 min.", "BoltzTraP2, band interpolation and search for valleys (12 atoms, 16 bands, 81 irreducible k-points): 4 s on 4 vCPUs (AMD EPYC).", "Together these used 13 vCPU-hours."]}}